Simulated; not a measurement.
{"formula": "C16H19ClO2S", "space_group": "P-1", "property": "orbital make-up of the electronic states", "method": {"name": "r²SCAN+rVV10, with Löwdin's projections of the states", "program": "our DFT code", "known_error": "In our tests on 61 crystals, our DFT code and VASP agreed within 0.05 eV on a centre and 1 point on a share nine times in ten, but another choice of orbitals often changes a share by 10 to 60% of itself, and typically moves a centre by 0.1 eV, or by 0.3 for an early metal's d and 0.7 for a metal's p."}, "notes": ["Our DFT code projects the states on free atoms' orbitals, made orthogonal by Löwdin's method, and our own script averages over energy, so counts and shares are approximate.", "A shell's centre is the mean energy of the middle 80% of its filled states, over all its element's atoms, and its marks are the means around their 10% and 90% points. Its count includes its share of the bonds, so a formally empty shell has one too.", "What a shell has below the lowest energy that is counted, as in the 2s bands of N, O and F, is left out, so its count can be short.", "Energies are from the valence-band top, and states are counted down to −12 eV. A shell may have gaps between its marks, so its centre is a mean and needn't be a level. Weight in a distant band can pull a mark far out, and the centre too.", "The shares of the highest filled and the lowest empty state are means over any states that are degenerate with them. Those within 0.3 eV can differ, since a flatter band nearby can outweigh that state.", "The rest of the states lies in shells that aren't named, such as most elements' outer s, or in no orbital, as between the atoms.", "The remaining notes are on the crystal's structure and ground state.", "In a crystal of molecules, the gap in r²SCAN+rVV10 was typically 35 to 45% narrower than by G₀W₀ in our tests."], "structure": {"cell": {"a": 5.741, "b": 11.396, "c": 12.201, "alpha": 68.21, "beta": 77.19, "gamma": 83.37}, "sites": [["C", "2i", 0.0044, 0.3381, 0.3406], ["C", "2i", 0.0702, 0.6457, 0.0079], ["C", "2i", 0.0752, 0.1888, 0.7661], ["C", "2i", 0.0962, 0.4484, 0.3372], ["C", "2i", 0.1228, 0.2645, 0.2757], ["C", "2i", 0.171, 0.2143, 0.6329], ["C", "2i", 0.2145, 0.0915, 0.6073], ["C", "2i", 0.2448, 0.0992, 0.8428], ["C", "2i", 0.2835, 0.9764, 0.8172], ["C", "2i", 0.2994, 0.6509, 0.9238], ["C", "2i", 0.3164, 0.4914, 0.2652], ["C", "2i", 0.3431, 0.307, 0.2023], ["C", "2i", 0.3814, 0.999, 0.6846], ["C", "2i", 0.4299, 0.4186, 0.1983], ["C", "2i", 0.4285, 0.606, 0.2594], ["C", "2i", 0.4758, 0.7364, 0.8776], ["H", "2i", -0.0049, 0.5002, 0.3921], ["H", "2i", 0.0801, 0.3425, 0.0372], ["H", "2i", 0.0564, 0.7219, 0.0429], ["H", "2i", 0.0494, 0.1787, 0.2814], ["H", "2i", 0.053, 0.5553, 0.0829], ["H", "2i", 0.0423, 0.0477, 0.6269], ["H", "2i", 0.0999, 0.8538, 0.2066], ["H", "2i", 0.0467, 0.2771, 0.579], ["H", "2i", 0.05, 0.278, 0.7825], ["H", "2i", 0.1152, 0.9266, 0.8482], ["H", "2i", 0.1759, 0.0797, 0.9388], ["H", "2i", 0.2898, 0.1104, 0.512], ["H", "2i", 0.3262, 0.6453, 0.3252], ["H", "2i", 0.3389, 0.2639, 0.6055], ["H", "2i", 0.4017, 0.9098, 0.6685], ["H", "2i", 0.3895, 0.4175, 0.7237], ["H", "2i", 0.4182, 0.1426, 0.8205], ["H", "2i", 0.4413, 0.6794, 0.1699], ["H", "2i", 0.4406, 0.9617, 0.3404], ["O", "2i", 0.2744, 0.0804, 0.1312], ["O", "2i", 0.3533, 0.5558, 0.8781], ["S", "2i", 0.4772, 0.8714, 0.9162], ["Cl", "2i", 0.2717, 0.71, 0.5668]], "relaxed_in": "r²SCAN+rVV10", "starting_structure": "a measured one from the Crystallography Open Database"}, "values": {"filled_shells": {"C 2p": {"electrons_per_atom": 2.8, "centre_eV": -4.91, "lower_mark_eV": -8.9, "upper_mark_eV": -1.6}, "H 1s": {"electrons_per_atom": 0.7, "centre_eV": -5.09, "lower_mark_eV": -9.4, "upper_mark_eV": -2.3}, "O 2p": {"electrons_per_atom": 4.5, "centre_eV": -4.13, "lower_mark_eV": -8.4, "upper_mark_eV": -0.7}, "S 3p": {"electrons_per_atom": 2.7, "centre_eV": -4.87, "lower_mark_eV": -8.3, "upper_mark_eV": -0.5}, "Cl 3p": {"electrons_per_atom": 5.1, "centre_eV": -3.49, "lower_mark_eV": -6.7, "upper_mark_eV": -1.8}}, "shares_within_0.3_eV_of_the_valence_band_top_percent": {"C 2p": 41, "O 2p": 33, "S 3p": 16, "H 1s": 3, "the rest": 7}, "shares_within_0.3_eV_of_the_conduction_band_bottom_percent": {"C 2p": 82, "H 1s": 7, "O 2p": 4, "S 3p": 1, "the rest": 6}, "shares_of_the_highest_filled_state_percent": {"C 2p": 43, "O 2p": 31, "S 3p": 15, "H 1s": 3, "the rest": 7}, "shares_of_the_lowest_empty_state_percent": {"C 2p": 79, "H 1s": 9, "O 2p": 5, "S 3p": 1, "the rest": 6}}, "ground_state": {"method": "r²SCAN+rVV10", "program": "our DFT code", "energy_above_hull_meV_per_atom": 162, "magnetic_order": "none"}, "run_times": {"this_property": ["Our DFT code, r²SCAN+rVV10 single point with density of states (78 atoms, 45 k-points, 300-point k-mesh for the density of states): 2.8 min on 16 vCPUs (AMD EPYC)."]}}